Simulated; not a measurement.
{"material": "amorphous Al₅₀Ca₅₀ oxide", "family": "silicate glasses and oxynitrides", "design": {"base": "Al", "second": "Ca", "second_percent": 50, "third": null, "third_percent": 0, "fourth": null, "fourth_percent": 0, "nitrogen": 0}, "nominal_atomic_percent": {"Al": 22.22, "Ca": 22.22, "O": 55.56}, "method": "One cell of this glass, which learned potentials quenched from the melt and DFT then relaxed. One cell's values scatter about the glass's. Springs kept the hot anions from pairing. So fast a quench leaves more disorder than a real glass has, and the composition may really crystallise or unmix. VASP then calculated the cells in r²SCAN+rVV10 at one k-point, without spin. A cell counts as relaxed if no force is over 0.15 eV/Å. A learned potential proposes how the ions follow a strain or a field, and directions in which it slides are pinned. That can leave one cell's modulus a fifth too high. The moduli are Voigt's averages, an upper bound. Neighbours are counted within 1.32 times the cation's usual distance to its three nearest anions, and their means are over the cations. The mean bond length averages each kind of bond's median. The formation energy is from the elements' crystals and molecules, whose runs had their own cutoff and k-meshes, with no correction. The electrons' responses are plain r²SCAN's. The spectrum is of independent electrons on a finer mesh, with the empty bands raised by HSE06's shift. Tauc's line is fitted where α is 30,000 to 200,000 per cm, and no gap is given where it ends well below the cells' lowest transitions. The index is at 633 nm, from ε∞ in a finite field, with that spectrum's dispersion.", "check_against_measurements": {"summary": "Against measurements on dense films and bulk glasses of oxides and oxynitrides, this method's mean error, and its root-mean-square error in a change, were: density 1% low and 5% (45 cases); Young's modulus 18% low and 21% (29 cases); index 1% high and 3% (34 cases); dielectric constant κ 3% low and 37% (76 cases); Tauc gap 13% low and 23% (31 cases, and 1 with no value). Over amorphous materials of all sorts, they were 1% high and 2% for 50 bond lengths, and 1% high and 13% for 53 coordination numbers. No formation energy or thermal conductivity was compared.", "properties": {"density": {"bar": "met", "least_change_taken_as_resolved": "12%"}, "Young's modulus": {"bar": "missed, with an error in a change of 21% (23% among films), against a bar of 11% and 64% for predicting no change", "least_change_taken_as_resolved": "26%"}, "refractive index": {"bar": "missed, with an error in a change of 4.1% among films, against a bar of 3.5% and 19% for predicting no change", "least_change_taken_as_resolved": "7%"}, "dielectric constant κ": {"bar": "missed, with an error in a change of 37% (45% among films), against a bar of 15% and 90% for predicting no change", "least_change_taken_as_resolved": "45%"}, "Tauc gap": {"bar": "missed, with an error in a change of 23%, against a bar of 9% and 39% for predicting no change", "least_change_taken_as_resolved": "26%"}, "mean bond length": {"bar": "missed, with an error in a change of 2.7% among films, against a bar of 2% and 22% for predicting no change", "least_change_taken_as_resolved": "4%"}, "mean coordination number": {"bar": "missed, with an error in a change of 13% (15% among films), against a bar of 10% and 69% for predicting no change", "least_change_taken_as_resolved": "17%"}}}, "atoms_in_the_cell": {"Al": 22, "Ca": 22, "O": 55}, "density_g_per_cm3": 3.017, "youngs_modulus_gpa": 84.913, "mean_coordination": 5.0, "mean_bond_length_angstrom": 2.137, "formation_energy_ev_per_atom": -3.273, "static_dielectric_constant": 10.886, "refractive_index": 1.727, "tauc_gap_ev": 5.389, "bulk_modulus_gpa": 74.376, "shear_modulus_gpa": 32.416, "electronic_dielectric_constant": 2.923, "hse06_gap_between_levels_at_gamma_ev": 4.956, "failures": [], "structure_from_the_learned_potential": {"cubic_cell_side_angstrom": 10.91, "positions_angstrom": {"Al": [[1.631, 9.651, 5.408], [3.856, 0.803, 5.955], [8.175, 1.451, 1.655], [1.837, 1.205, 10.705], [2.929, 4.276, 0.363], [5.56, 10.796, 1.747], [9.655, 0.249, 10.223], [3.488, 6.909, 6.521], [5.311, 5.538, 4.22], [4.976, 9.362, 7.363], [8.769, 3.572, 6.683], [7.838, 5.809, 8.727], [8.294, 9.442, 1.432], [9.629, 9.047, 4.384], [5.907, 3.636, 7.843], [1.285, 6.96, 0.52], [9.548, 5.261, 0.575], [6.272, 2.586, 5.03], [2.403, 5.473, 3.045], [2.82, 3.698, 6.849], [5.982, 9.207, 10.214], [0.468, 3.726, 5.136]], "Ca": [[0.316, 10.156, 1.918], [4.135, 8.439, 4.154], [1.931, 9.053, 8.682], [0.397, 4.914, 8.971], [4.454, 1.264, 9.221], [0.561, 6.416, 6.265], [5.751, 6.919, 1.402], [9.772, 8.859, 7.202], [8.039, 3.23, 10.136], [5.28, 3.24, 1.842], [8.058, 4.201, 3.494], [9.691, 1.162, 4.596], [3.337, 9.568, 0.624], [2.694, 1.695, 3.395], [10.43, 6.637, 3.095], [9.387, 7.983, 9.935], [6.666, 10.641, 4.395], [4.268, 6.115, 9.36], [0.151, 2.879, 1.758], [7.582, 0.544, 7.717], [0.257, 1.209, 7.763], [7.165, 7.307, 5.85]], "O": [[4.76, 7.98, 10.562], [8.124, 7.341, 7.968], [8.947, 4.538, 8.13], [5.333, 10.72, 0.027], [7.629, 1.956, 4.135], [9.1, 8.672, 2.773], [5.676, 9.082, 5.759], [8.618, 10.051, 5.378], [8.321, 1.162, 10.803], [5.036, 9.237, 2.374], [10.456, 6.745, 0.552], [2.685, 10.906, 9.817], [7.298, 8.551, 0.318], [2.663, 2.744, 10.457], [9.26, 1.906, 6.833], [2.686, 5.496, 7.131], [0.999, 3.536, 6.907], [4.598, 4.845, 0.384], [8.156, 5.738, 10.488], [7.441, 3.045, 1.521], [6.827, 6.203, 3.655], [6.211, 5.22, 8.508], [2.456, 3.976, 2.069], [0.2, 1.205, 10.076], [2.322, 7.951, 5.586], [3.914, 10.772, 7.409], [1.318, 5.147, 4.434], [4.184, 3.355, 7.891], [6.959, 3.621, 6.333], [5.45, 3.8, 4.066], [9.406, 10.453, 8.657], [1.517, 8.587, 0.029], [0.866, 10.12, 6.895], [3.078, 2.365, 5.679], [4.932, 6.401, 5.685], [0.337, 9.746, 4.179], [10.282, 3.918, 10.682], [6.529, 2.276, 8.736], [0.595, 2.389, 4.076], [9.797, 7.524, 5.21], [0.206, 7.299, 8.307], [4.039, 6.133, 3.179], [3.946, 7.97, 7.832], [9.754, 1.103, 2.301], [4.831, 1.198, 2.578], [2.064, 5.639, 10.502], [1.823, 0.784, 1.5], [6.214, 9.711, 8.554], [9.674, 9.791, 0.407], [1.62, 6.823, 2.246], [9.681, 4.27, 5.332], [7.316, 10.801, 2.098], [5.575, 1.166, 5.739], [9.699, 4.794, 2.252], [3.007, 10.609, 4.793]]}}, "structure_relaxed_by_dft": {"cubic_cell_side_angstrom": 10.904, "positions_angstrom": {"Al": [[1.63, 9.641, 5.398], [3.855, 0.808, 5.94], [8.169, 1.457, 1.653], [1.847, 1.203, 10.699], [2.928, 4.281, 0.365], [5.557, 10.793, 1.755], [9.648, 0.249, 10.223], [3.479, 6.901, 6.519], [5.308, 5.534, 4.221], [4.963, 9.358, 7.355], [8.765, 3.567, 6.675], [7.832, 5.811, 8.716], [8.28, 9.434, 1.435], [9.622, 9.037, 4.387], [5.901, 3.631, 7.829], [1.279, 6.964, 0.522], [9.538, 5.256, 0.583], [6.272, 2.58, 5.016], [2.405, 5.475, 3.052], [2.82, 3.692, 6.846], [5.973, 9.201, 10.209], [0.472, 3.721, 5.132]], "Ca": [[0.31, 10.149, 1.913], [4.13, 8.425, 4.15], [1.92, 9.052, 8.687], [0.399, 4.9, 8.974], [4.476, 1.247, 9.217], [0.547, 6.406, 6.274], [5.739, 6.915, 1.396], [9.761, 8.851, 7.204], [8.028, 3.232, 10.126], [5.272, 3.242, 1.838], [8.054, 4.204, 3.492], [9.695, 1.153, 4.587], [3.331, 9.569, 0.624], [2.691, 1.692, 3.388], [10.427, 6.636, 3.098], [9.379, 7.975, 9.939], [6.665, 10.627, 4.39], [4.265, 6.12, 9.353], [0.161, 2.874, 1.755], [7.583, 0.533, 7.693], [0.251, 1.189, 7.764], [7.169, 7.306, 5.839]], "O": [[4.744, 7.98, 10.553], [8.115, 7.348, 7.963], [8.942, 4.538, 8.121], [5.33, 10.713, 0.036], [7.637, 1.956, 4.128], [9.084, 8.666, 2.778], [5.668, 9.078, 5.753], [8.611, 10.045, 5.383], [8.316, 1.17, 10.794], [5.046, 9.228, 2.379], [10.444, 6.742, 0.563], [2.692, 10.899, 9.805], [7.288, 8.545, 0.317], [2.672, 2.745, 10.462], [9.26, 1.902, 6.826], [2.685, 5.485, 7.133], [1.0, 3.53, 6.9], [4.597, 4.858, 0.387], [8.157, 5.739, 10.476], [7.433, 3.053, 1.518], [6.826, 6.203, 3.659], [6.206, 5.214, 8.501], [2.453, 3.981, 2.071], [0.207, 1.195, 10.079], [2.314, 7.941, 5.581], [3.909, 10.775, 7.396], [1.327, 5.144, 4.441], [4.181, 3.337, 7.884], [6.957, 3.618, 6.32], [5.453, 3.798, 4.055], [9.407, 10.453, 8.651], [1.502, 8.598, 0.041], [0.859, 10.106, 6.883], [3.081, 2.373, 5.661], [4.928, 6.397, 5.686], [0.336, 9.732, 4.17], [10.275, 3.913, 10.679], [6.541, 2.272, 8.713], [0.592, 2.385, 4.068], [9.788, 7.516, 5.219], [0.202, 7.297, 8.315], [4.039, 6.137, 3.18], [3.931, 7.972, 7.826], [9.754, 1.106, 2.29], [4.84, 1.204, 2.592], [2.059, 5.642, 10.499], [1.833, 0.771, 1.499], [6.196, 9.716, 8.55], [9.658, 9.783, 0.408], [1.619, 6.819, 2.247], [9.679, 4.269, 5.326], [7.314, 10.8, 2.095], [5.578, 1.161, 5.728], [9.701, 4.787, 2.259], [3.004, 10.602, 4.783]]}}, "run_times": ["melt and quench on the learned potential PET-MAD-S 1.6 (with VASP's single points, to correct its pressure), 6 runs (99 atoms): 4,190 to 4,782 s each on 4 vCPUs (AMD EPYC, Intel Xeon).", "r²SCAN+rVV10 relaxation in VASP, 6 runs (99 atoms): 331 to 634 s each on 16 vCPUs (AMD EPYC, Intel Xeon).", "r²SCAN response to a field in VASP, 4 runs (99 atoms): 925 to 1,681 s each on 16 vCPUs (AMD EPYC, Intel Xeon).", "r²SCAN+rVV10 force constants in VASP, 4 runs (99 atoms): 485 to 821 s each on 16 vCPUs (AMD EPYC, Intel Xeon).", "r²SCAN+rVV10 elastic constants in VASP, 6 runs (99 atoms): 1,034 to 1,392 s each on 16 vCPUs (AMD EPYC, Intel Xeon).", "HSE06 levels in VASP, 4 runs (99 atoms): 122 to 273 s each on 16 vCPUs (AMD EPYC, Intel Xeon).", "r²SCAN optical spectrum in VASP, 4 runs (99 atoms): 577 to 726 s each on 16 vCPUs (AMD EPYC, Intel Xeon)."]}